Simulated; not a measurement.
{"title": "Ga(C₂H₅)₃(g) → Ga(C₂H₅)₂* + C₂H₅*, at two atoms of one trimer (bare As and bare As) on GaAs(111)B-2×2", "sort": "dissociative adsorption", "process": "epitaxy on GaAs from the vapour, or its doping, pretreatment or contamination", "equation": "Ga(C₂H₅)₃(g) → Ga(C₂H₅)₂* + C₂H₅*", "surface": "GaAs(111)B-2×2: one As trimer and one rest atom in each 2×2 unit. It is clean. The site is two atoms of one trimer (As and As), which are bare. In the equation, * marks a group on the surface.", "molecules": ["triethylgallium"], "series": [{"series": "dissociative adsorption, as the face changes (reaction: Ga(C₂H₅)₃(g) → Ga(C₂H₅)₂* + C₂H₅*; crystal: GaAs; cover of the other sites: none)", "what_changes": "the face", "here": "(111)B-2×2, at two atoms of one trimer (bare As and bare As)"}, {"series": "dissociative adsorption, as the reaction changes (crystal: GaAs; face: (111)B-2×2; cover of the other sites: none; at two atoms of one trimer (bare As and bare As))", "what_changes": "the reaction", "here": "Ga(C₂H₅)₃(g) → Ga(C₂H₅)₂* + C₂H₅*"}, {"series": "dissociative adsorption, as the crystal changes (reaction: Ga(C₂H₅)₃(g) → Ga(C₂H₅)₂* + C₂H₅*; face: (111)B-2×2; cover of the other sites: none; at two atoms of one trimer (bare As and bare As))", "what_changes": "the crystal", "here": "GaAs"}], "method": {"slab": "The slab has 6 atomic layers, and was built at the bulk's r²SCAN+rVV10 lattice constants. Its lowest two layers are held, as is the underside's ending of H on three dangling bonds in four and AsH₃ on the fourth. The top's reconstruction and cover were chosen, and weren't tested against others. For this record DFT relaxed all but the 45 held atoms of the slab's 102 (Ga₃₆As₄₈H₁₈), in a periodic cell of 13.83 by 13.83 Å at 60° (1.66 nm²) that is 30 Å high.", "dft": "Plane-wave PAW DFT in our DFT code, with a cutoff of 510 eV (around which the plane waves fade out), a 2×2 mesh of k-points shifted from Γ by 0.5 and 0.5 of a step, Gaussian smearing of 0.02 eV and a dipole correction. Each gas is one molecule in a box, at the same cutoff. Structures were converged on r²SCAN+rVV10's own forces, to 0.03 eV/Å unless a doubt says otherwise, by our optimiser, in which a learned potential only chooses the next point. Each energy is then a single point with a search for lower electronic states, magnetic ones included. The values in HSE06-D3(BJ), rev-vdW-DF2, RPBE and ωB97M-V are such single points on r²SCAN+rVV10's structures, and not those methods' own minima or saddles. RPBE has no dispersion term, so can put a state that dispersion binds, as it does a large adsorbed molecule, far too high.", "search": "Paths were searched with the potential PET-MAD (PET-MAD-S 1.6, learned from r²SCAN without spin), with D3(BJ) added. From 2 choices of reacting atoms it relaxed 112 poses with the bonds half made, tried to climb from 16 of them to saddles, and drove the bonds from 10 other starts, and found 16 paths, repeats included. 6 of the lowest paths were then tried in DFT. The record gives one that runs downhill from the gas if there is one, and otherwise the lowest, preferring those without side reactions. Each saddle has a negative curvature in DFT, and was followed down on both sides. A lower path, or another reaction altogether, may exist. Any barrier between the gas and the path's start wasn't searched for in DFT.", "zero_point_terms": "They are harmonic, from the vibrations of 19 atoms at and around the reacting bonds, with all the others held. Each is for r²SCAN+rVV10's own states, and needn't suit a method whose value is between others. None is given for a value whose free molecule isn't wholly among those atoms.", "warnings": "The optimiser's points go through the program's interface for dynamics, which can warn of a trajectory's energy whenever the search jumps to an unrelated structure. A real change of electronic state at a given structure shows against its single point, and is then listed as a doubt."}, "known_errors": ["This sort of step missed our check against measurements. Against 3 measured activation energies of hydrides' and HCl's sticking on Si(001) and Ge(001), with zero-point terms added and the lowest of our mechanisms for each, r²SCAN+rVV10 was off by 0.33 eV on average (98% of their mean size), and too low in each. On the same structures the error was 0.26 eV (77%) in HSE06-D3(BJ), 0.21 eV (62%) in rev-vdW-DF2, 0.19 eV (57%) in RPBE. An apparent activation energy of sticking is only a rough measure of the saddle's energy from the gas.", "In 94 random steps of this kind, a second search with two to four times the tries found a path more than 0.1 eV lower, or one with no barrier, in 6, where barriers averaged 1.0 eV. Six slower ones hadn't ended, and neither search can find a mechanism that wasn't among its routes.", "On our structures, mostly of non-metals, VASP's single points repeated 133 of r²SCAN+rVV10's barriers to 0.008 eV on average (1% of their mean size), and 159 reaction energies to 0.012 eV (1%). A finer k-mesh moved such values by under 0.01 eV on average (under 1%), and by 0.17 eV at most.", "Energies are electronic ones, extrapolated to no smearing, with no zero-point, thermal or entropy terms and no spin–orbit coupling. They hold for this slab and coverage, and the slab's size wasn't varied for this case."], "doubts": ["Some of these results are doubtful; see the notes after them."], "reacting_bonds": {"site_and_mechanism": "Ga(C₂H₅)₂ goes to a surface As atom and C₂H₅ to the other", "bonds_to_form": ["Ga103–As98", "C104–As97"], "bonds_to_break": ["Ga103–C104"], "bonds_free_to_break_or_stay": ["As97–As98"]}, "outcome": "One saddle was found on the path.", "values": [{"quantity": "barrier", "definition": "The energy of the saddle less that of the adsorbed complex. The path itself starts 0.07 eV above the latter, and no barrier between those two was calculated.", "eV": {"r²SCAN+rVV10": 1.32, "HSE06-D3(BJ)": 1.44, "rev-vdW-DF2": 1.21, "RPBE": 1.15, "ωB97M-V": 1.55}, "agreement": "The slab's 4 methods with dispersion span 0.34 eV, or 26% of r²SCAN+rVV10's value.", "zero_point_term_to_add_eV": {"r²SCAN+rVV10": 0.0}}, {"quantity": "saddle's energy from the gas", "definition": "The energy of the saddle less that of the reactants apart. It's negative where the saddle lies below the gas's level.", "eV": {"r²SCAN+rVV10": 0.52, "HSE06-D3(BJ)": 0.42, "rev-vdW-DF2": 0.5, "RPBE": 1.53, "ωB97M-V": 0.71}, "agreement": "The slab's 4 methods with dispersion agree on the sign, and span 0.29 eV, or 56% of r²SCAN+rVV10's value. RPBE, without dispersion, has the same sign as r²SCAN+rVV10."}, {"quantity": "reverse barrier, with further reactions", "definition": "The energy of the saddle less that of the path's end. It isn't that of the equation as written, since other bonds have changed too (in the path's end, As4–As97 parted).", "eV": {"r²SCAN+rVV10": 0.77, "HSE06-D3(BJ)": 0.88, "rev-vdW-DF2": 0.68, "RPBE": 0.51, "ωB97M-V": 0.93}, "agreement": "The slab's 4 methods with dispersion span 0.25 eV, or 32% of r²SCAN+rVV10's value.", "zero_point_term_to_add_eV": {"r²SCAN+rVV10": -0.04}}, {"quantity": "largest rise", "definition": "Each method's own largest rise from one state to a later one, between the reactants and the products, among the states that it calculated. In r²SCAN+rVV10 it's from the adsorbed complex to the saddle.", "eV": {"r²SCAN+rVV10": 1.32, "HSE06-D3(BJ)": 1.44, "rev-vdW-DF2": 1.21, "RPBE": 1.53, "ωB97M-V": 1.55}, "agreement": "The slab's 4 methods with dispersion span 0.34 eV, or 26% of r²SCAN+rVV10's value.", "zero_point_term_to_add_eV": {"r²SCAN+rVV10": 0.0}}, {"quantity": "adsorption energy", "definition": "The energy of the adsorbed complex less that of the reactants apart. It's negative where the gas binds, before it reacts. Only places near the reacting sites were searched.", "eV": {"r²SCAN+rVV10": -0.79, "HSE06-D3(BJ)": -1.02, "rev-vdW-DF2": -0.71, "RPBE": 0.37, "ωB97M-V": -0.84}, "agreement": "The slab's 4 methods with dispersion agree on the sign, and span 0.31 eV, or 39% of r²SCAN+rVV10's value. RPBE, without dispersion, has the opposite sign to r²SCAN+rVV10."}, {"quantity": "reaction energy, with further reactions", "definition": "The energy of the path's end less that of the reactants apart. It's negative where the step releases energy. The product is the minimum in which this path ends, and may not be the lowest. It isn't that of the equation as written, since other bonds have changed too (in the path's end, As4–As97 parted).", "eV": {"r²SCAN+rVV10": -0.24, "HSE06-D3(BJ)": -0.46, "rev-vdW-DF2": -0.18, "RPBE": 1.02, "ωB97M-V": -0.22}, "agreement": "The slab's 4 methods with dispersion agree on the sign, and span 0.28 eV, or 117% of r²SCAN+rVV10's value. RPBE, without dispersion, has the opposite sign to r²SCAN+rVV10."}, {"quantity": "reaction energy to the lowest product found", "definition": "The same equation's energy, to the lowest product of a separate search over sites and conformers, which a learned potential proposed and DFT relaxed. No path to that product was calculated. This case's series take this value. Its route or site, before it relaxed: Ga(C₂H₅)₂ goes to a surface As atom and C₂H₅ to the other. In it As97 is bonded to As4, As99 and Ga103; As98 is bonded to C104, As6, As99 and Ga103; Ga103 is bonded to C111, C118, As97 and As98; C104 is bonded to H109, H110, C105 and As98.", "eV": {"r²SCAN+rVV10": -1.31, "HSE06-D3(BJ)": -1.63, "rev-vdW-DF2": -1.09, "RPBE": 0.23, "ωB97M-V": -1.4}, "agreement": "The slab's 4 methods with dispersion agree on the sign, and span 0.54 eV, or 41% of r²SCAN+rVV10's value. RPBE, without dispersion, has the opposite sign to r²SCAN+rVV10."}], "rate_constants": {"about": "log₁₀ of rates in s⁻¹ over one saddle at one site, by harmonic transition-state theory. Each takes its method's energies, and r²SCAN+rVV10's quantum vibrations of the atoms that the zero-point terms cover, with those under 50 cm⁻¹ raised to that. The spread is that of the methods with dispersion. It isn't the whole error, since tunnelling, other paths, anharmonic motion and the other atoms' entropy are left out. None is given where a barrier is too low for the theory, or from a molecule that the method binds by under 3kT. They haven't been checked against measurements, and aren't rates of growth or etching.", "tables": [{"of": "From the adsorbed complex over the saddle. The molecule can desorb instead, so this doesn't rank gases by how readily they react.", "rates": [{"celsius": 400, "log10_per_second": {"r²SCAN+rVV10": 2.6, "HSE06-D3(BJ)": 1.7, "rev-vdW-DF2": 3.4, "RPBE": null, "ωB97M-V": 0.9}, "spread_in_decades": 2.5}, {"celsius": 550, "log10_per_second": {"r²SCAN+rVV10": 4.4, "HSE06-D3(BJ)": 3.7, "rev-vdW-DF2": 5.1, "RPBE": null, "ωB97M-V": 3.0}, "spread_in_decades": 2.1}, {"celsius": 700, "log10_per_second": {"r²SCAN+rVV10": 5.7, "HSE06-D3(BJ)": 5.0, "rev-vdW-DF2": 6.2, "RPBE": null, "ωB97M-V": 4.5}, "spread_in_decades": 1.7}]}]}, "states": {"about": "All of these are r²SCAN+rVV10's, unless a key names another method. An atom's number is its place in the cell, and a bonded neighbour is any atom within about 1.3 times the sum of the covalent radii, which at a saddle can be a mere contact. Energies count from the surface before the step, with any arriving gas far away. An imaginary wavenumber is from DFT's curvature along a direction that the optimiser's model gave, so its size is a lower limit. Bader's charges are left out where their basins were doubtful, and on a slab with covalent bonds between like atoms, where their signs can mislead. Löwdin's are on another scale, and are too positive by the electrons that their orbitals miss, as their mean shows. A slab's gap and edges are those of the whole thin slab at its k-points, surface states and underside included, so they aren't the material's own. Those points omit Γ, so they can overstate even the slab's gap, and serve only to compare states. Where a molecule has no bound empty level, its LUMO is a state of its box. The dipole is the whole cell's, and is positive where its positive end is on top.", "in_order": [{"state": "the surface before the step", "is": "a minimum", "lengths_Å": {"As97–As98": 2.48}, "bonded_neighbours_Å": {"As97": "As4 2.45, As98 2.48, As99 2.49", "As98": "As6 2.45, As99 2.48, As97 2.48"}, "loewdin_charges_e": {"As97": 0.08, "As98": 0.08, "mean of all atoms": 0.03}, "gap_eV": {"r²SCAN+rVV10": 1.77, "HSE06-D3(BJ)": 2.16}, "band_edges_from_the_vacuum_eV": {"r²SCAN+rVV10": {"highest_filled": -5.3, "lowest_empty": -3.53}, "HSE06-D3(BJ)": {"highest_filled": -5.48, "lowest_empty": -3.32}}, "dipole_e_Å": -1.54}, {"state": "the arriving gas", "is": "a molecule of GaC₆H₁₅", "lengths_Å": {"Ga103–C104": 1.97}, "bonded_neighbours_Å": {"Ga103": "C111 1.97, C104 1.97, C118 1.97", "C104": "H109 1.09, H110 1.10, C105 1.53, Ga103 1.97"}, "loewdin_charges_e": {"Ga103": 0.89, "C104": -0.57, "mean of all atoms": 0.03}, "homo_lumo_gap_eV": {"r²SCAN+rVV10": 4.66, "HSE06-D3(BJ)": 5.38}}, {"state": "the adsorbed complex", "is": "a minimum off the path, the lowest that was found with the gas whole, which may lie at another site", "energy_eV": -0.79, "lengths_Å": {"Ga103–C104": 1.99, "Ga103–As97": 2.76, "H123–As5": 2.99}, "bonded_neighbours_Å": {"As5": "Ga15 2.42, Ga19 2.42, Ga17 2.42", "As97": "As4 2.44, As99 2.48, As98 2.48, Ga103 2.76", "Ga103": "C118 1.98, C104 1.99, C111 1.99, As97 2.76", "C104": "H109 1.10, H110 1.10, C105 1.53, Ga103 1.99", "H123": "C118 1.10"}, "loewdin_charges_e": {"As5": -0.14, "As97": 0.17, "Ga103": 0.66, "C104": -0.56, "H123": 0.16, "mean of all atoms": 0.03}, "gap_eV": {"r²SCAN+rVV10": 1.77, "HSE06-D3(BJ)": 2.15}, "dipole_e_Å": -1.66, "other_bonds_since_the_reactants": "As97–Ga103 formed"}, {"state": "the path's start", "is": "a minimum", "energy_eV": -0.73, "lengths_Å": {"Ga103–As98": 2.77, "C104–As97": 4.4, "Ga103–C104": 1.99, "As97–As98": 2.47}}, {"state": "the saddle", "is": "a saddle", "energy_eV": 0.52, "lengths_Å": {"Ga103–As98": 2.6, "C104–As97": 2.39, "Ga103–C104": 2.36, "As97–As98": 2.54}, "angles_deg": {"C104–Ga103–As98": 95, "As97–As98–Ga103": 66, "Ga103–C104–As97": 73, "As98–As97–C104": 96}, "imaginary_wavenumber_per_cm": 141, "bonded_neighbours_Å": {"As97": "C104 2.39, As99 2.48, As98 2.54, As4 2.92, Ga103 2.81", "As98": "As6 2.43, As99 2.46, As97 2.54, Ga103 2.60", "Ga103": "C118 1.97, C111 1.97, C104 2.36, As98 2.60, As97 2.81", "C104": "H110 1.09, H109 1.10, C105 1.53, Ga103 2.36, As97 2.39"}, "loewdin_charges_e": {"As97": 0.27, "As98": 0.14, "Ga103": 0.66, "C104": -0.45, "mean of all atoms": 0.03}, "gap_eV": {"r²SCAN+rVV10": 1.71, "HSE06-D3(BJ)": 2.12}, "dipole_e_Å": -0.82}, {"state": "the path's end", "is": "a minimum", "energy_eV": -0.24, "lengths_Å": {"Ga103–As98": 2.67, "C104–As97": 2.01, "Ga103–C104": 4.08, "As97–As98": 2.44}, "bonded_neighbours_Å": {"As97": "C104 2.01, As98 2.44, As99 2.49", "As98": "As6 2.43, As97 2.44, As99 2.46, Ga103 2.67", "Ga103": "C118 1.96, C111 1.96, As98 2.67, As100 2.70", "C104": "H110 1.09, H109 1.09, C105 1.52, As97 2.01"}, "loewdin_charges_e": {"As97": 0.27, "As98": 0.14, "Ga103": 0.56, "C104": -0.41, "mean of all atoms": 0.03}, "gap_eV": {"r²SCAN+rVV10": 1.35, "HSE06-D3(BJ)": 1.76}, "dipole_e_Å": -0.75, "other_bonds_since_the_reactants": "As100–Ga103 formed, and As4–As97 parted"}]}, "structures": {"about": "Positions in Å of the reacting groups and the atoms that hold them, with the vacuum along +z. The slab is periodic in its plane, so two bonded atoms may be printed a cell apart. The minima and saddles are r²SCAN+rVV10's.", "the path's start": "As4 8.10 2.06 16.14; As6 11.45 3.99 16.22; As97 8.41 2.71 18.46; As98 10.54 3.96 18.50; As99 8.41 5.22 18.50; As100 15.49 6.75 18.51; Ga103 11.88 3.28 20.83; C104 10.51 3.73 22.19; C105 9.09 3.20 22.04; H106 8.48 3.38 22.94; H107 8.56 3.68 21.21; H108 9.06 2.12 21.85; H109 10.95 3.34 23.12; H110 10.49 4.82 22.32; C111 13.31 4.63 20.55; C112 12.85 6.06 20.84; H113 13.66 6.79 20.77; H114 12.07 6.38 20.14; H115 12.43 6.15 21.85; H116 14.15 4.36 21.21; H117 13.71 4.54 19.53; C118 12.23 1.40 20.30; C119 11.12 0.38 20.54; H120 11.41 -0.63 20.24; H121 10.83 0.34 21.59; H122 10.22 0.63 19.97; H123 12.54 1.38 19.25; H124 13.13 1.11 20.87", "the saddle": "As4 8.09 2.02 16.45; As6 11.46 4.00 16.09; As97 8.85 3.25 18.99; As98 10.92 4.59 18.38; As99 8.73 5.69 18.53; As100 15.38 6.74 18.48; Ga103 11.10 3.38 20.68; C104 8.86 3.79 21.32; C105 7.39 3.41 21.46; H106 7.05 3.59 22.49; H107 6.76 4.01 20.80; H108 7.21 2.36 21.23; H109 9.41 3.21 22.08; H110 9.03 4.85 21.50; C111 11.90 4.79 21.80; C112 11.69 6.25 21.40; H113 12.16 6.93 22.11; H114 12.11 6.46 20.41; H115 10.63 6.51 21.35; H116 11.53 4.61 22.81; H117 12.97 4.56 21.82; C118 11.55 1.47 20.55; C119 10.38 0.48 20.51; H120 10.75 -0.55 20.50; H121 9.72 0.59 21.37; H122 9.78 0.61 19.60; H123 12.17 1.35 19.65; H124 12.20 1.26 21.40", "the path's end": "As4 8.06 1.95 16.61; As6 11.48 4.05 16.17; As97 9.25 3.80 19.46; As98 11.13 4.94 18.41; As99 8.96 6.09 18.52; As100 15.15 6.80 18.31; Ga103 13.23 5.71 19.87; C104 9.58 4.58 21.29; C105 8.25 4.77 22.02; H106 8.42 5.11 23.04; H107 7.63 5.51 21.52; H108 7.69 3.84 22.07; H109 10.22 3.85 21.80; H110 10.13 5.52 21.21; C111 12.70 7.18 21.06; C112 11.83 8.29 20.49; H113 11.61 9.05 21.24; H114 12.31 8.78 19.64; H115 10.87 7.90 20.12; H116 12.22 6.70 21.92; H117 13.65 7.59 21.44; C118 14.06 3.94 20.09; C119 13.19 2.94 20.84; H120 13.71 1.99 20.97; H121 12.92 3.30 21.84; H122 12.27 2.72 20.30; H123 14.30 3.58 19.08; H124 15.02 4.11 20.59"}, "notes_on_the_results": {"doubts": ["By the path's end, As4–As97 parted too. The equation doesn't show that, and the energies include it."]}, "run_times": ["relaxations with the learned potential PET-MAD and D3(BJ) (102 atoms): 36 s on 8 vCPUs (Intel Xeon).", "search for the step's paths with the learned potential PET-MAD and D3(BJ) (124 atoms): 1,316 s on 16 vCPUs (AMD EPYC).", "r²SCAN+rVV10 relaxation in our DFT code, with the learned potential PET-MAD choosing the steps, 7 runs (102 to 124 atoms): 98 to 567 s each on 16 vCPUs (AMD EPYC, Intel Xeon).", "r²SCAN+rVV10 single point in our DFT code, with a search for lower electronic states, 10 runs (102 to 124 atoms): 269 to 767 s each on 16 vCPUs (AMD EPYC, Intel Xeon, Intel Xeon 6975P-C).", "r²SCAN+rVV10 relaxation of a molecule in our DFT code, with the learned potential PET-MAD choosing the steps (22 atoms): 70 s on 8 vCPUs (AMD EPYC).", "r²SCAN+rVV10 single point of a molecule in our DFT code, with a search for lower electronic states (22 atoms): 33 s on 8 vCPUs (AMD EPYC).", "r²SCAN+rVV10 search for saddles and their ends in our DFT code, with the learned potential PET-MAD choosing the steps (124 atoms): 5,149 s on 16 vCPUs (Intel Xeon).", "rev-vdW-DF2 single point of a molecule in our DFT code, with a search for lower electronic states (22 atoms): 21 s on 8 vCPUs (AMD EPYC).", "RPBE single point of a molecule in our DFT code, with a search for lower electronic states (22 atoms): 14 s on 8 vCPUs (AMD EPYC).", "HSE06-D3(BJ) single point of a molecule in our DFT code, with a search for lower electronic states (22 atoms): 16 s on one H200.", "ωB97M-V single point of a molecule in our DFT code, with a search for lower electronic states (22 atoms): 17 s on one H200.", "rev-vdW-DF2 single point in our DFT code, with a search for lower electronic states, 2 runs (102 to 124 atoms): 234 to 288 s each on 16 vCPUs (AMD EPYC, Intel Xeon).", "RPBE single point in our DFT code, with a search for lower electronic states, 2 runs (102 to 124 atoms): 148 to 283 s each on 16 vCPUs (AMD EPYC).", "HSE06-D3(BJ) single point in our DFT code, with a search for lower electronic states (102 atoms): 1,326 s on 32 vCPUs (AMD EPYC).", "ωB97M-V single point in our DFT code, with a search for lower electronic states (102 atoms): 4,846 s on 32 vCPUs (Intel Xeon).", "rev-vdW-DF2 single points on 3 structures in our DFT code, with a search for lower electronic states (124 atoms): 811 s on 16 vCPUs (Intel Xeon).", "RPBE single points on 3 structures in our DFT code, with a search for lower electronic states (124 atoms): 603 s on 16 vCPUs (AMD EPYC).", "HSE06-D3(BJ) single points on 3 structures in our DFT code, with a search for lower electronic states (124 atoms): 119 s on one H100.", "ωB97M-V single points on 3 structures in our DFT code, with a search for lower electronic states (124 atoms): 351 s on one H100.", "r²SCAN+rVV10 force constants by finite differences in our DFT code, 4 runs (102 to 124 atoms): 2,413 to 7,413 s each on 16 vCPUs (AMD EPYC, Intel Xeon).", "r²SCAN+rVV10 force constants by finite differences in our DFT code (22 atoms): 732 s on 8 vCPUs (AMD EPYC).", "search for the lowest product with the learned potential PET-MAD and D3(BJ) (124 atoms): 612 s on 16 vCPUs (AMD EPYC).", "HSE06-D3(BJ) single point in our DFT code, with a search for lower electronic states (124 atoms): 40 s on one H100.", "ωB97M-V single point in our DFT code, with a search for lower electronic states (124 atoms): 117 s on one H100."]}